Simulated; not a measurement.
{"formula": "Ca4Bi2O", "space_group": "P2_1/m", "property": "Bader charges", "method": {"name": "r²SCAN+rVV10, with Bader's analysis of the density", "program": "our DFT code", "known_error": "In our tests on over 100 crystals, our DFT code's and VASP's mean charges of an element differed by 0.01 e in the median, and by about 0.3 e at most, in perchlorates, where our DFT code's match a calculation with all the electrons."}, "notes": ["Sites are numbered by element in the order of the structure's list, and are given only where an element's atoms differ by 0.05 e or more.", "A Bader charge is not an oxidation state: in a salt it's usually smaller, and in an alloy it also counts how the atoms share the space.", "Our own script averages the atoms' charges, and gives any maximum of the density on a bond between two like atoms of a non-metal or metalloid to those atoms.", "The values leave out spin–orbit coupling.", "The remaining notes are on the crystal's structure and ground state.", "The ground state's two gaps alone don't show whether spin–orbit coupling has inverted the bands.", "Without spin–orbit coupling, the gap in r²SCAN+rVV10 of a compound of Pb, Bi or Po can be far wider than the real one, as it is in PbTe and Bi₂Te₃.", "With spin–orbit coupling a gap in r²SCAN+rVV10 is usually too narrow, unless the bands are inverted, so it needn't be nearer the real one than the gap without."], "caution": "The crystal's structure or ground state is in some doubt; see the notes after the results.", "values": {"mean_charges_e": {"Ca": 1.41, "Bi": -2.07, "O": -1.49}, "charges_of_unlike_sites_e": {"Bi1": -2.1, "Bi2": -2.03}, "mean_basin_volumes_Å3": {"Ca": 16.0, "Bi": 59.8, "O": 16.7}}, "structure": {"cell": {"a": 6.588, "b": 6.947, "c": 9.338, "beta": 110.27}, "sites": [["Ca", "2e", 0.1778, 0.25, 0.0405], ["Ca", "2e", 0.7329, 0.25, 0.6579], ["Ca", "4f", 0.2408, 0.0109, 0.73], ["Bi", "2e", 0.2287, 0.25, 0.4146], ["Bi", "2e", 0.6628, 0.25, 0.9703], ["O", "2e", 0.0762, 0.25, 0.7874]], "relaxed_in": "r²SCAN+rVV10", "starting_structure": "a calculated one from the Alexandria database"}, "ground_state": {"method": "r²SCAN+rVV10", "program": "our DFT code", "energy_above_hull_meV_per_atom": 96, "magnetic_order": "none"}, "notes_on_the_results": {"notes": ["The remaining notes are on the crystal's structure and ground state.", "The crystal lies 96 meV per atom above another structure of this formula, one from the Materials Project in space group I4/mmm."]}, "run_times": {"this_property": ["Our DFT code, r²SCAN+rVV10 single point with Bader charges (14 atoms, 96 k-points): 16 s on 16 vCPUs (AMD EPYC)."]}}